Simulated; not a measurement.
{"formula": "AlMoO(PO4)2", "space_group": "P4/ncc", "property": "orbital make-up of the electronic states", "method": {"name": "r²SCAN+U (U = 2.7 eV on Mo), with Löwdin's projections of the states", "program": "our DFT code", "known_error": "In our tests on eleven compounds of Cr to Ni, VASP's U, which acts on other orbitals than our DFT code's, gave the d states 1 to 9 points more of the valence edge, in one made the lowest empty state another band's, and moved the d states' centre up by up to 0.4 eV and the anion's p down by up to 0.6 in the five where those were compared, while another choice of orbitals often changes a share by 10 to 60% of itself."}, "notes": ["Our DFT code projects the states on free atoms' orbitals, made orthogonal by Löwdin's method, and our own script averages over energy, so counts and shares are approximate.", "A shell's centre is the mean energy of the middle 80% of its filled states, over all its element's atoms, and its marks are the means around their 10% and 90% points. Its count includes its share of the bonds, so a formally empty shell has one too.", "What a shell has below the lowest energy that is counted, as in the 2s bands of N, O and F, is left out, so its count can be short.", "Energies are from the valence-band top, and states are counted down to −12 eV. A shell may have gaps between its marks, so its centre is a mean and needn't be a level. Weight in a distant band can pull a mark far out, and the centre too.", "The U lowers the filled states of the shell that it acts on and raises the empty ones, so these figures depend on its size.", "The shares of the highest filled and the lowest empty state are means over any states that are degenerate with them. Those within 0.3 eV can differ, since a flatter band nearby can outweigh that state.", "The rest of the states lies in shells that aren't named, such as most elements' outer s, or in no orbital, as between the atoms. Most metals' empty p shells aren't projected on, so their neighbours' counts and shares take in part of that weight.", "The remaining notes are on the crystal's structure and ground state.", "The gap in r²SCAN+U may be too narrow, but a U on Mo or W can also open a gap in a crystal that is really a metal.", "r²SCAN+U can choose the wrong magnetic order, or give one to a crystal that really has none.", "A U can give moments to a compound with one d electron that really has none, as it does the metal SrVO₃, and VO₂, whose ions really pair."], "caution": "The crystal's structure or ground state is in some doubt; see the notes after the results.", "values": {"filled_shells": {"Al 3p": {"electrons_per_atom": 0.7, "centre_eV": -5.66, "lower_mark_eV": -8.9, "upper_mark_eV": -2.3}, "Mo 4d": {"electrons_per_atom": 3.5, "centre_eV": -4.37, "lower_mark_eV": -7.4, "upper_mark_eV": -0.4}, "P 3p": {"electrons_per_atom": 1.0, "centre_eV": -6.22, "lower_mark_eV": -7.6, "upper_mark_eV": -3.3}, "O 2p": {"electrons_per_atom": 5.0, "centre_eV": -3.78, "lower_mark_eV": -7.6, "upper_mark_eV": -1.5}}, "shares_within_0.3_eV_of_the_valence_band_top_percent": {"Mo 4d": 52, "O 2p": 41, "P 3p": 1, "the rest": 5}, "shares_within_0.3_eV_of_the_conduction_band_bottom_percent": {"Mo 4d": 59, "O 2p": 33, "P 3p": 1, "the rest": 6}, "shares_of_the_highest_filled_state_percent": {"Mo 4d": 51, "O 2p": 43, "P 3p": 1, "the rest": 5}, "shares_of_the_lowest_empty_state_percent": {"Mo 4d": 61, "O 2p": 32, "P 3p": 2, "the rest": 5}}, "structure": {"origin_choice": 2, "cell": {"a": 8.812, "c": 8.718}, "sites": [["Al", "4b", 0.75, 0.25, 0], ["Mo", "4c", 0.25, 0.25, 0.1708], ["P", "8f", 0.0651, 0.9349, 0.25], ["O", "4c", 0.25, 0.25, 0.4793], ["O", "16g", 0.085, 0.1067, 0.2265], ["O", "16g", 0.1178, 0.6512, 0.6084]], "relaxed_in": "r²SCAN+U (U = 2.7 eV on Mo)", "starting_structure": "a measured one from the Crystallography Open Database"}, "ground_state": {"method": "r²SCAN+U", "program": "our DFT code", "energy_above_hull_meV_per_atom": 0, "magnetic_order": "antiferromagnetic"}, "notes_on_the_results": {"notes": ["The remaining notes are on the crystal's structure and ground state.", "The electrons with a U may settle in several states, and this is the lowest that a search found in this cell."]}, "run_times": {"this_property": ["Our DFT code, r²SCAN+U single point with density of states (52 atoms, 3×3×3 k-mesh, 7×7×7 k-mesh for the density of states, spin-polarised): 4.9 min on 16 vCPUs (AMD EPYC)."]}}